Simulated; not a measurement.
{"formula": "Ge2SeS3", "space_group": "Cm", "property": "quasiparticle band gap", "method": {"name": "G₀W₀ from r²SCAN, without phonons or spin–orbit coupling, but for the values that name the coupling", "program": "dft", "known_error": "In our tests on 44 semiconductors without heavy atoms, none an oxide, G₀W₀ from r²SCAN missed the measured band gap by 0.15 eV on average, and was more often too wide."}, "notes": ["For the gap with spin–orbit coupling, each band edge is moved as the coupling moves it in r²SCAN.", "Excitons absorb light below this gap: by some tens of meV in a covalent semiconductor, by up to several tenths of an eV in an oxide, and by 1 to 4 eV where molecular ions or separate groups, such as NO₂⁻ or VO₄³⁻, hold them.", "The DFT code gives the quasiparticle levels, and our own scripts extrapolate them in plane waves and k-points and interpolate them onto a denser mesh of k-points.", "Coordinates of k are in the reciprocal axes of the conventional cell."], "structure": {"cell": {"a": 10.684, "b": 5.924, "c": 6.087, "beta": 123.72}, "sites": [["Ge", "4b", 0, 0.2481, 0], ["Se", "2a", 0.367, 0, 0.6424], ["S", "2a", 0.1325, 0, 0.9321], ["S", "2a", 0.6237, 0, 0.3258], ["S", "2a", 0.8732, 0, 0.0813]], "relaxed_in": "r²SCAN+rVV10", "starting_structure": "a calculated one from the Open Quantum Materials Database"}, "values": {"band_gap_eV": 3.4, "gap_type": "indirect", "valence_top_at": "near k = (0.64, 0, −0.64)", "conduction_bottom_at": "zone-boundary point k = (1, 0, 0)", "least_direct_gap_eV": 3.51, "least_direct_gap_at": "zone-boundary point k = (1, 0, 0)", "numerical_error_eV": 0.06, "quasiparticle_weight_at_valence_top": 0.76, "quasiparticle_weight_at_conduction_bottom": 0.79, "gap_between_the_same_states_in_r²SCAN_eV": 1.89, "gap_between_the_same_states_with_bare_exchange_eV": 8.9, "band_gap_with_spin_orbit_eV": 3.4, "least_direct_gap_with_spin_orbit_eV": 3.51}, "ground_state": {"method": "r²SCAN+rVV10", "program": "dft", "energy_above_hull_meV_per_atom": 42, "band_gap_eV": 1.86, "magnetic_order": "none"}, "notes_on_the_results": {"notes": ["G₀W₀ starts from r²SCAN without rVV10, whose gap on this structure is 1.89 eV.", "On 36 k-points, with the screening and the empty bands cut off at 100 eV, G₀W₀'s gap is an unconverged 3.33 eV. Extrapolating the mesh, from 16 and 36 points, changes that by +0.04 eV. Extrapolating the basis, by runs with harder PAW files and cutoffs of up to 260 eV on a coarser mesh, and by a remainder that is fitted to higher cutoffs in small cells, changes it by +0.03 eV. The numerical error is about ±0.06 eV, mostly from the basis.", "Spin–orbit coupling changes r²SCAN's gap by under 0.02 eV."]}, "run_times": {"this_property": ["G₀W₀@r²SCAN quasiparticle energies with their ground state, 6 runs (6 atoms): from 8 s (4 k-points, 395 bands, 100 eV screening cutoff) to 54 s (4 k-points, 1,556 bands, 260 eV screening cutoff) on 4 vCPUs (AMD EPYC), summing to 2.4 min.", "r²SCAN+rVV10 single point with band energies, 2 runs (6 atoms, 60 k-points): 8 s (bands at 2 k-points) and 9 s (bands at 15 k-points) on 4 vCPUs (AMD EPYC).", "r²SCAN single point, 2 runs (6 atoms): 11 s (60 k-points) and 15 s (240 k-points) on 4 vCPUs (AMD EPYC).", "r²SCAN single point with band energies, 3 runs (6 atoms, 60 k-points): from 10 s (bands at 21 k-points) to 18 s (bands at 117 k-points) on 4 vCPUs (AMD EPYC), summing to 38 s.", "r²SCAN+SOC single point with band energies (6 atoms, 60 k-points, with a search for the band edges over many further k-points): 11 s on 16 vCPUs (AMD EPYC).", "r²SCAN single point with band energies (6 atoms, 60 k-points, bands at 2 k-points): 8 s on 4 vCPUs (AMD EPYC).", "Together these used 19 vCPU-minutes."]}}